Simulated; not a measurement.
{"material": "Mg(0001) on C(0001) (graphite structure)", "family": "metal films on covalent crystals", "design": {"metal": "Mg(0001)", "substrate": "graphite(0001)"}, "interface": "Mg(0001) on C(0001) (graphite structure)", "metal_structure": "hcp", "model": "A clean film on a clean face, at 0 K. It is strained to a common cell with at least six of its atoms to a layer, and never to a smaller one or a multiple of that, even where the two lattices match, so it usually meets the face at many different sites. The work of adhesion is the work to part them, or twice the metal's surface energy if that is less. The contact angle follows from it by the Young–Dupré equation.", "method": "r²SCAN+rVV10 with PAW at 450 eV, in the DFT code. The learned potential PET-MAD searched for the face's reconstruction and the film's placing, and DFT relaxed the lowest that it found, with the ceramic's lower half held and the film's outer layers rigid. There is no dipole correction. The ceramic's surface energy is for a slab 50 Å thick, with four times the layers of the one under the film and all its atoms free, by r²SCAN+rVV10, with its own PAW datasets and a smooth cutoff centred on 450 eV, with a dipole correction and 0.05 eV of smearing. A slab half as thick gives the same within 1%. Each material's crystal, the ceramic's surface energy, the metal's and an insulator's band edges were calculated once beforehand, and aren't among this design's timed runs. The crystals and edges are from the DFT code, and a surface energy whose method isn't given above is from the DFT code.", "check_against_measurements": {"summary": "This method failed its check. The work of adhesion was compared with published wetting, mostly read at second hand. Nearly all is of liquid drops, whose works were divided by 0.78, the median ratio of the liquids' measured tensions to the calculated surface energies. On 27 pairs, changes were 0.65 J/m² off, where 0.45 was allowed and predicting none gives 0.61, and the values were 0.7 J/m² too high on average, perhaps because the measured faces were oxidised. Changes of metal on one crystal were 0.44 off, against 0.70, and changes of crystal 0.92, against 0.36. The angle was not scored, and the height and the barrier are unchecked. Only six of the listed crystals were compared, and no film of Sb, Bi or a compound.", "properties": {}}, "caution": "Some of these results are doubtful; see the notes after them.", "work_of_adhesion_J_per_m2": 0.26, "work_to_part_J_per_m2": 0.26, "work_to_part_before_sides_relax_J_per_m2": 0.26, "work_to_part_by_PET_MAD_J_per_m2": 0.02, "given_back_as_sides_relax_J_per_m2": {"film": 0.0, "ceramic": 0.0}, "contact_angle_degrees": 128, "metal_surface_energy_J_per_m2": 0.66, "ceramic_surface_energy_mean_of_both_faces_J_per_m2": 0.22, "first_layer_above_highest_ceramic_atom_angstrom": 3.93, "first_layer_to_nearest_ceramic_atom": {"Mg–C": {"least_angstrom": 3.93, "mean_angstrom": 3.99, "film_atoms": 7, "film_atoms_near_the_least": 7, "near_means_within_angstrom": 0.35}}, "in_the_top_angstrom_of_a_cell_of_the_bare_face": "2 C", "area_angstrom2": 62.6, "film_principal_strains": [0.0096, 0.0096], "angle_as_laid_between_film_shortest_in_plane_bond_and_face_shortest_repeat_degrees": 10.9, "k_mesh": [4, 4, 1], "structure_relaxed_by_PET_MAD": {"cell_angstrom": [[-7.365, -4.252, 0.0], [0.0, -8.505, 0.0], [0.0, 0.0, 34.587]], "elements": ["C", "C", "C", "C", "C", "C", "C", "C", "C", "C", "C", "C", "C", "C", "C", "C", "C", "C", "C", "C", "C", "C", "C", "C", "C", "C", "C", "C", "C", "C", "C", "C", "C", "C", "C", "C", "C", "C", "C", "C", "C", "C", "C", "C", "C", "C", "C", "C", "C", "C", "C", "C", "C", "C", "C", "C", "C", "C", "C", "C", "C", "C", "C", "C", "C", "C", "C", "C", "C", "C", "C", "C", "C", "C", "C", "C", "C", "C", "C", "C", "C", "C", "C", "C", "C", "C", "C", "C", "C", "C", "C", "C", "C", "C", "C", "C", "Mg", "Mg", "Mg", "Mg", "Mg", "Mg", "Mg", "Mg", "Mg", "Mg", "Mg", "Mg", "Mg", "Mg", "Mg", "Mg", "Mg", "Mg", "Mg", "Mg", "Mg", "Mg", "Mg", "Mg", "Mg", "Mg", "Mg", "Mg"], "positions_angstrom": [[-6.174, -10.648, 5.5], [-4.947, -8.522, 5.5], [-6.174, -6.396, 5.5], [-2.492, -8.522, 5.5], [-3.719, -6.396, 5.5], [-4.947, -4.269, 5.5], [-1.264, -6.396, 5.5], [-2.492, -4.269, 5.5], [-3.719, -10.648, 5.5], [-0.037, -4.269, 5.5], [-1.264, -2.143, 5.5], [-0.037, -8.522, 5.5], [-4.947, -9.939, 5.5], [-3.719, -7.813, 5.5], [-4.947, -5.687, 5.5], [-1.264, -7.813, 5.5], [-2.492, -5.687, 5.5], [-3.719, -3.561, 5.5], [-0.037, -5.687, 5.5], [-1.264, -3.561, 5.5], [-2.492, -9.939, 5.5], [-6.174, -7.813, 5.5], [-0.037, -1.434, 5.5], [-6.174, -12.065, 5.5], [-6.138, -10.631, 9.065], [-4.91, -8.505, 9.065], [-6.138, -6.378, 9.065], [-2.455, -8.505, 9.065], [-3.683, -6.378, 9.065], [-4.91, -4.252, 9.065], [-1.228, -6.378, 9.065], [-2.455, -4.252, 9.065], [-3.683, -2.126, 9.065], [0.0, -4.252, 9.065], [-1.228, -2.126, 9.065], [0.0, 0.0, 9.065], [-6.138, -9.213, 9.065], [-4.91, -7.087, 9.065], [-6.138, -4.961, 9.065], [-2.455, -7.087, 9.065], [-3.683, -4.961, 9.065], [-4.91, -2.835, 9.065], [-1.228, -4.961, 9.065], [-2.455, -2.835, 9.065], [-3.683, -9.213, 9.065], [0.0, -2.835, 9.065], [-1.228, -0.709, 9.065], [0.0, -7.087, 9.065], [-6.103, -10.641, 12.82], [-4.875, -8.515, 12.821], [-6.103, -6.389, 12.821], [-2.42, -8.515, 12.822], [-3.648, -6.389, 12.821], [-4.875, -4.263, 12.82], [-1.193, -6.389, 12.82], [-2.42, -4.263, 12.821], [-3.648, -2.136, 12.821], [0.035, -4.263, 12.82], [-1.193, -2.136, 12.822], [0.035, -0.01, 12.821], [-4.875, -9.932, 12.821], [-3.648, -7.806, 12.822], [-4.875, -5.68, 12.821], [-1.193, -7.806, 12.822], [-2.42, -5.68, 12.821], [-3.648, -3.554, 12.822], [0.035, -5.68, 12.821], [-1.193, -3.554, 12.821], [-2.42, -1.428, 12.822], [-6.103, -7.806, 12.821], [0.035, -1.428, 12.821], [-6.103, -3.554, 12.821], [-6.077, -10.626, 16.523], [-4.849, -8.5, 16.517], [-6.078, -6.374, 16.517], [-2.395, -8.5, 16.513], [-3.622, -6.374, 16.516], [-4.85, -4.248, 16.52], [-1.167, -6.374, 16.519], [-2.394, -4.248, 16.508], [-3.622, -2.122, 16.508], [-7.304, -8.5, 16.518], [-1.167, -2.121, 16.506], [-7.305, -4.248, 16.519], [-6.077, -9.209, 16.521], [-4.85, -7.082, 16.513], [-6.078, -4.956, 16.521], [-2.395, -7.082, 16.517], [-3.622, -4.956, 16.513], [-4.85, -2.83, 16.517], [-1.167, -4.956, 16.514], [-2.395, -2.83, 16.504], [-3.622, -9.208, 16.512], [-7.305, -7.082, 16.515], [-1.167, -0.704, 16.512], [-7.305, -11.335, 16.522], [-0.704, -2.186, 21.328], [-2.811, -4.622, 21.334], [-1.76, -7.654, 21.307], [-4.916, -7.048, 21.321], [-3.866, -10.085, 21.331], [-7.016, -9.476, 21.3], [-5.965, -4.014, 21.294], [-2.109, -9.476, 23.923], [-4.216, -3.403, 23.922], [-3.16, -6.444, 23.925], [-6.315, -5.828, 23.922], [-5.269, -8.868, 23.923], [-1.054, -4.011, 23.922], [-7.369, -11.3, 23.911], [-0.708, -2.191, 26.524], [-2.813, -4.621, 26.524], [-1.76, -7.659, 26.524], [-4.917, -7.051, 26.524], [-3.865, -10.088, 26.524], [-7.021, -9.481, 26.524], [-5.969, -4.014, 26.524], [-2.111, -9.481, 29.087], [-4.216, -3.406, 29.087], [-3.163, -6.444, 29.087], [-6.32, -5.836, 29.087], [-5.268, -8.874, 29.087], [-1.059, -4.014, 29.087], [-7.372, -11.304, 29.087]]}, "structure_relaxed_by_DFT": {"cell_angstrom": [[-7.365, -4.252, 0.0], [0.0, -8.505, 0.0], [0.0, 0.0, 34.587]], "elements": ["C", "C", "C", "C", "C", "C", "C", "C", "C", "C", "C", "C", "C", "C", "C", "C", "C", "C", "C", "C", "C", "C", "C", "C", "C", "C", "C", "C", "C", "C", "C", "C", "C", "C", "C", "C", "C", "C", "C", "C", "C", "C", "C", "C", "C", "C", "C", "C", "C", "C", "C", "C", "C", "C", "C", "C", "C", "C", "C", "C", "C", "C", "C", "C", "C", "C", "C", "C", "C", "C", "C", "C", "C", "C", "C", "C", "C", "C", "C", "C", "C", "C", "C", "C", "C", "C", "C", "C", "C", "C", "C", "C", "C", "C", "C", "C", "Mg", "Mg", "Mg", "Mg", "Mg", "Mg", "Mg", "Mg", "Mg", "Mg", "Mg", "Mg", "Mg", "Mg", "Mg", "Mg", "Mg", "Mg", "Mg", "Mg", "Mg", "Mg", "Mg", "Mg", "Mg", "Mg", "Mg", "Mg"], "positions_angstrom": [[-6.174, -10.648, 5.5], [-4.947, -8.522, 5.5], [-6.174, -6.396, 5.5], [-2.492, -8.522, 5.5], [-3.719, -6.396, 5.5], [-4.947, -4.269, 5.5], [-1.264, -6.396, 5.5], [-2.492, -4.269, 5.5], [-3.719, -10.648, 5.5], [-0.037, -4.269, 5.5], [-1.264, -2.143, 5.5], [-0.037, -8.522, 5.5], [-4.947, -9.939, 5.5], [-3.719, -7.813, 5.5], [-4.947, -5.687, 5.5], [-1.264, -7.813, 5.5], [-2.492, -5.687, 5.5], [-3.719, -3.561, 5.5], [-0.037, -5.687, 5.5], [-1.264, -3.561, 5.5], [-2.492, -9.939, 5.5], [-6.174, -7.813, 5.5], [-0.037, -1.434, 5.5], [-6.174, -12.065, 5.5], [-6.138, -10.631, 9.065], [-4.91, -8.505, 9.065], [-6.138, -6.378, 9.065], [-2.455, -8.505, 9.065], [-3.683, -6.378, 9.065], [-4.91, -4.252, 9.065], [-1.228, -6.378, 9.065], [-2.455, -4.252, 9.065], [-3.683, -2.126, 9.065], [0.0, -4.252, 9.065], [-1.228, -2.126, 9.065], [0.0, 0.0, 9.065], [-6.138, -9.213, 9.065], [-4.91, -7.087, 9.065], [-6.138, -4.961, 9.065], [-2.455, -7.087, 9.065], [-3.683, -4.961, 9.065], [-4.91, -2.835, 9.065], [-1.228, -4.961, 9.065], [-2.455, -2.835, 9.065], [-3.683, -9.213, 9.065], [0.0, -2.835, 9.065], [-1.228, -0.709, 9.065], [0.0, -7.087, 9.065], [-6.096, -10.659, 12.471], [-4.868, -8.533, 12.472], [-6.096, -6.407, 12.472], [-2.413, -8.533, 12.471], [-3.641, -6.407, 12.471], [-4.868, -4.28, 12.471], [-1.186, -6.407, 12.471], [-2.413, -4.28, 12.472], [-3.641, -2.154, 12.472], [0.042, -4.28, 12.472], [-1.186, -2.154, 12.472], [0.042, -0.028, 12.471], [-4.868, -9.95, 12.471], [-3.641, -7.824, 12.471], [-4.868, -5.698, 12.472], [-1.186, -7.824, 12.471], [-2.413, -5.698, 12.471], [-3.641, -3.572, 12.472], [0.042, -5.698, 12.471], [-1.186, -3.572, 12.472], [-2.413, -1.446, 12.472], [-6.096, -7.824, 12.472], [0.042, -1.446, 12.472], [-6.096, -3.572, 12.471], [-6.116, -10.668, 15.876], [-4.889, -8.542, 15.881], [-6.116, -6.416, 15.88], [-2.434, -8.542, 15.88], [-3.661, -6.416, 15.881], [-4.889, -4.289, 15.878], [-1.206, -6.416, 15.878], [-2.434, -4.289, 15.883], [-3.661, -2.163, 15.882], [-7.344, -8.542, 15.88], [-1.206, -2.163, 15.882], [-7.344, -4.289, 15.876], [-6.116, -9.251, 15.879], [-4.889, -7.124, 15.882], [-6.116, -4.998, 15.878], [-2.434, -7.124, 15.88], [-3.661, -4.998, 15.882], [-4.889, -2.872, 15.878], [-1.206, -4.998, 15.88], [-2.434, -2.872, 15.883], [-3.661, -9.25, 15.882], [-7.344, -7.124, 15.88], [-1.206, -0.746, 15.879], [-7.344, -11.377, 15.875], [-0.727, -2.142, 19.812], [-2.83, -4.572, 19.804], [-1.778, -7.609, 19.807], [-4.934, -7.002, 19.806], [-3.882, -10.04, 19.807], [-7.039, -9.431, 19.808], [-5.987, -3.965, 19.812], [-2.128, -9.435, 22.435], [-4.232, -3.36, 22.434], [-3.18, -6.397, 22.434], [-6.336, -5.791, 22.435], [-5.284, -8.828, 22.434], [-1.076, -3.968, 22.435], [-7.389, -11.258, 22.435], [-0.729, -2.145, 25.04], [-2.834, -4.575, 25.04], [-1.782, -7.612, 25.04], [-4.938, -7.005, 25.04], [-3.886, -10.042, 25.04], [-7.042, -9.435, 25.04], [-5.99, -3.967, 25.04], [-2.132, -9.435, 27.602], [-4.237, -3.36, 27.602], [-3.184, -6.397, 27.602], [-6.341, -5.79, 27.602], [-5.289, -8.827, 27.602], [-1.08, -3.968, 27.602], [-7.393, -11.257, 27.602]]}, "notes_on_the_results": {"warnings": ["The film lies on a thinner slab than the surface energy is for, and wasn't tried on a thicker one.", "PET-MAD has no long-range dispersion, and widens the gaps between this crystal's layers. The lowest is held 6% too wide. DFT may have stopped before the upper ones closed, so a rise of the whole top layer isn't the film's doing, and the work to part may be a little low.", "The film lies far from the ceramic, and its relaxation tested each atom's force but not the net pull on the film. So it may lie a little high, which would make the work to part a little low."]}, "run_times": ["search of a film's placings with PET-MAD (124 atoms): 110 s on 16 vCPUs (Intel Xeon).", "r²SCAN+rVV10 relaxation of a slab, 5 runs (28 to 124 atoms): 21 to 1,505 s each on 16 vCPUs (AMD EPYC, Intel Xeon)."]}